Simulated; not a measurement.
{"formula": "Ag2HgGeTe4", "space_group": "I-4", "property": "effective masses", "method": {"name": "r²SCAN+rVV10 without spin–orbit coupling or phonons, as the bare bands' conductivity masses, averaged over each edge's carriers at 300 K", "program": "The DFT code and BoltzTraP2 26.3.1"}, "notes": ["A carrier's mass is the harmonic mean over directions.", "The distance to the next band is the least at one k-point, among the states within 0.1 eV of the edge.", "A density-of-states mass gives the effective density of states at 300 K, and can lie under the conductivity mass where a band isn't parabolic.", "Spin–orbit coupling on its heavy atoms can change the masses markedly.", "The remaining notes are on the crystal's structure and ground state.", "r²SCAN+rVV10 puts Cu's and Ag's filled d levels too high, so such a compound's gap is typically 0.6 to 1.1 eV too narrow, and can close.", "With spin–orbit coupling a gap in r²SCAN+rVV10 is usually too narrow, so it needn't be nearer the real one than the gap without."], "caution": "Some of these results are doubtful; see the notes after them.", "structure": {"cell": {"a": 6.38, "c": 12.457}, "sites": [["Ag", "2a", 0, 0, 0], ["Ag", "2c", 0, 0.5, 0.25], ["Hg", "2b", 0, 0, 0.5], ["Ge", "2d", 0, 0.5, 0.75], ["Te", "8g", 0.2333, 0.2568, 0.8696]], "relaxed_in": "r²SCAN+rVV10", "starting_structure": "a calculated one, made by putting other elements into a structure from the Materials Project or the Crystallography Open Database and relaxing it with the learned potential PET-OMat"}, "values": {"electron_mass_mₑ": 0.031, "electron_masses_by_direction_mₑ": {"in the ab plane": 0.032, "along c": 0.03}, "electron_density_of_states_mass_mₑ": 0.024, "effective_density_of_conduction_states_at_300_K_per_cm3": 9.3e+16, "conduction_bottom_at": "Γ", "distance_to_the_next_conduction_band_eV": 1.78, "hole_mass_mₑ": 0.51, "hole_masses_by_direction_mₑ": {"in the ab plane": 0.53, "along c": 0.48}, "hole_density_of_states_mass_mₑ": 1.1, "effective_density_of_valence_states_at_300_K_per_cm3": 3.1e+19, "valence_top_at": "Γ", "distance_to_the_next_valence_band_eV": 0.0}, "ground_state": {"method": "r²SCAN+rVV10", "program": "dft", "energy_above_hull_meV_per_atom": 7, "magnetic_order": "none"}, "notes_on_the_results": {"notes": ["Spin–orbit coupling may invert these bands, which would make these masses false.", "The gap of these bands, 0.10 eV, is well under HSE06's with spin–orbit coupling, 0.28, so a light band's mass is probably too light."], "on_the_method": {"known_error": "Spin–orbit coupling takes much of this crystal's gap, so these masses can be far off, which our tests don't cover."}}, "run_times": {"this_property": ["r²SCAN+rVV10 single point with band energies (8 atoms, 5×5×5 k-mesh, bands at 34 k-points): 13 s on 4 vCPUs (AMD EPYC).", "r²SCAN+rVV10 single point with band energies, 5 runs (8 atoms, 5×5×5 k-mesh): from 16 s (bands at 202 k-points) to 20 s (bands at 320 k-points) on 16 vCPUs (AMD EPYC), summing to 93 s.", "BoltzTraP2, band interpolation and Boltzmann transport (8 atoms, 4 bands, 729 irreducible k-points): 14 s on 4 vCPUs (AMD EPYC).", "Together these used 27 vCPU-minutes."]}}